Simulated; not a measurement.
{"formula": "NbAu2Zn", "space_group": "P4/mmm", "property": "Mössbauer parameters", "of": {"nucleus": "197Au"}, "method": {"name": "r²SCAN", "program": "dft", "known_error": "Those of linear gold(I) were 11 to 38% too small, and those of square-planar gold(III) up to 1.9 mm/s off, most of all where the measured one is near zero."}, "notes": ["Spin–orbit coupling is left out, which can move the gradients at and beside Au. In our tests it moved some heavy elements' by next to nothing, and Bi's in Bi₂Se₃ by over half.", "The line was fitted to shifts from −1.47 to +2.45 mm/s, so one outside that range may be further off."], "values": {"sites": {"Au": {"isomer_shift_mm_per_s": null, "quadrupole_splitting_mm_per_s": -0.14, "Vzz_1e21_V_per_m2": -1.28, "asymmetry": 0, "Vzz_axis": "along c"}}}, "structure": {"cell": {"a": 2.942, "c": 7.629}, "sites": [["Nb", "1a", 0, 0, 0], ["Au", "2h", 0.5, 0.5, 0.2653], ["Zn", "1b", 0, 0, 0.5]], "relaxed_in": "r²SCAN", "starting_structure": "a calculated one from the Alexandria database"}, "ground_state": {"method": "r²SCAN", "program": "dft", "energy_above_hull_meV_per_atom": 15, "magnetic_order": "none"}, "notes_on_the_results": {"notes": ["The parameters are for atoms at rest. Velocities are for the γ ray of 77.3 keV. The splitting has the sign of eQVzz, for the ground level's tabulated quadrupole moment Q of +547 mb (Stone, IAEA, INDC(NDS)-0833, 2021).", "At Au the isomer shift comes out as +3.18 mm/s.", "At Au, a coarser mesh of k-points changes the quadrupole splitting by 0.01 mm/s.", "By Löwdin's projections in the DFT code, Au's d orbitals hold 9.66 electrons, and dxy + dx²−y² − (dxz + dyz)/2 − dz² is +0.02, with z along the axis of Vzz. These counts move charge from anions to cations, so they compare only between sites with like neighbours, and to about 0.03 electron. A positive imbalance makes Vzz more positive, but uneven p orbitals, which aren't counted, often outweigh it.", "The isomer shift is against a source in Pt, from the density at the nucleus by a straight line that is fitted to the measured shifts of 12 sites. It misses those by nearly a fifth of their range, so the shift isn't given as a value."]}, "run_times": {"this_property": ["r²SCAN single point with electric field gradients (4 atoms, 14,580 k-points): 38 s on 4 vCPUs (Intel Xeon).", "r²SCAN single point with electric field gradients on a coarser k-mesh as a check (4 atoms, 6,174 k-points): 50 s on 4 vCPUs (Intel Xeon).", "r²SCAN single point (4 atoms, 3,072 k-points): 22 s on 4 vCPUs (AMD EPYC).", "Together these used 7.3 vCPU-minutes."]}}